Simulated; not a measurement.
{"formula": "ZrTi3As4", "space_group": "P3m1", "property": "electric field gradients and quadrupole couplings", "method": {"name": "r²SCAN", "program": "dft", "known_error": "In our tests on 74 crystals, 83 quadrupole couplings of various elements lay typically 10% from the measured ones, and within 25% four times in five, though small ones can be far off."}, "notes": ["The gradients are for atoms at rest. Vzz is the tensor's principal value of largest size. A coupling is the size of eQVzz/h, for the isotope's tabulated quadrupole moment Q (Stone, IAEA, INDC(NDS)-0833, 2021). A site's number counts its element's sites in the structure's order."], "caution": "Some of these results are doubtful; see the notes after them.", "structure": {"cell": {"a": 3.694, "c": 12.24}, "sites": [["Zr", "1a", 0, 0, 0], ["Ti", "1a", 0, 0, 0.2721], ["Ti", "1b", "1/3", "2/3", 0.4992], ["Ti", "1b", "1/3", "2/3", 0.7578], ["As", "1a", 0, 0, 0.6281], ["As", "1b", "1/3", "2/3", 0.1433], ["As", "1c", "2/3", "1/3", 0.3856], ["As", "1c", "2/3", "1/3", 0.8688]], "relaxed_in": "r²SCAN", "starting_structure": "a calculated one from the Open Quantum Materials Database"}, "values": {"sites": {"Zr": {"Vzz_1e21_V_per_m2": -2.57, "asymmetry": 0.0, "isotope": "91Zr", "quadrupole_coupling_size_MHz": 11.0, "highest_NQR_line_MHz": 3.29}, "Ti1": {"Vzz_1e21_V_per_m2": -1.81, "asymmetry": 0.0, "isotope": "49Ti", "quadrupole_coupling_size_MHz": 10.8, "highest_NQR_line_MHz": 2.32}, "Ti2": {"Vzz_1e21_V_per_m2": -1.86, "asymmetry": 0.0, "isotope": "49Ti", "quadrupole_coupling_size_MHz": 11.1, "highest_NQR_line_MHz": 2.39}, "Ti3": {"Vzz_1e21_V_per_m2": -1.9, "asymmetry": 0.0, "isotope": "49Ti", "quadrupole_coupling_size_MHz": 11.3, "highest_NQR_line_MHz": 2.43}, "As1": {"Vzz_1e21_V_per_m2": -1.39, "asymmetry": 0.0, "Vzz_axis": "along c", "isotope": "75As", "quadrupole_coupling_size_MHz": 10.4, "highest_NQR_line_MHz": 5.21}, "As2": {"Vzz_1e21_V_per_m2": -0.87, "asymmetry": 0.0, "Vzz_axis": "along c", "isotope": "75As", "quadrupole_coupling_size_MHz": 6.53, "highest_NQR_line_MHz": 3.26}, "As3": {"Vzz_1e21_V_per_m2": 2.64, "asymmetry": 0.0, "Vzz_axis": "along c", "isotope": "75As", "quadrupole_coupling_size_MHz": 19.9, "highest_NQR_line_MHz": 9.94}, "As4": {"Vzz_1e21_V_per_m2": 2.63, "asymmetry": 0.0, "Vzz_axis": "along c", "isotope": "75As", "quadrupole_coupling_size_MHz": 19.8, "highest_NQR_line_MHz": 9.89}}}, "ground_state": {"method": "r²SCAN", "program": "dft", "energy_above_hull_meV_per_atom": 9, "magnetic_order": "none"}, "notes_on_the_results": {"notes": ["By Löwdin's projections, As1's p orbital along the axis of Vzz holds 1.33 electrons, and the two across it 1.30 each on average; As3's p orbital along the axis of Vzz holds 1.31 electrons, and the two across it 1.33 each on average; As4's p orbital along the axis of Vzz holds 1.30 electrons, and the two across it 1.31 each on average. These counts move charge from anions to cations, so they compare only between sites with like neighbours, and to about 0.03 electron. In our tests an imbalance of under 0.2 electron followed the gradient poorly.", "At Zr, Ti1, Ti2 and Ti3, a coarser mesh of k-points may change the gradient by up to a quarter, or by 0.04 × 10²¹ V/m² where it is small."]}, "run_times": {"this_property": ["r²SCAN single point with electric field gradients, 2 runs (8 atoms): 16 s (1,734 k-points) and 25 s (3,388 k-points) on 16 vCPUs (AMD EPYC).", "r²SCAN single point (8 atoms, 676 k-points): 31 s on 4 vCPUs (AMD EPYC).", "Together these used 13 vCPU-minutes."]}}